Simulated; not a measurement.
{"formula": "HoBi2O4Br", "space_group": "P4/mmm", "property": "Bader charges", "method": {"name": "r²SCAN, with Bader's analysis of the density", "program": "our DFT code", "known_error": "In our tests on ten compounds of lanthanides with 4f in the core, our DFT code's charge on the lanthanide was 0.03 to 0.08 e higher than VASP's, and no other element's differed by more."}, "notes": ["A Bader charge is not an oxidation state: in a salt it's usually smaller, and in an alloy it also counts how the atoms share the space.", "Our own script averages the atoms' charges, and gives any maximum of the density on a bond between two like atoms of a non-metal or metalloid to those atoms.", "The values leave out spin–orbit coupling.", "The remaining notes are on the crystal's structure and ground state.", "Ho is calculated as trivalent, with its 4f electrons held in the core, so their moment and levels are left out. Its PAW file is pslibrary's, regenerated with an added f projector that was set by agreement with VASP.", "The gap in r²SCAN is typically 20 to 30% too narrow, by our tests.", "With spin–orbit coupling a gap in r²SCAN is usually too narrow, so it needn't be nearer the real one than the gap without.", "The ground state's values with spin–orbit coupling are our DFT code's without it, plus the changes that VASP finds in r²SCAN, since our DFT code can't add it with our PAW files that hold 4f electrons in the core."], "caution": "The crystal's structure or ground state is in some doubt; see the notes after the results.", "values": {"mean_charges_e": {"Ho": 2.25, "Bi": 1.87, "O": -1.32, "Br": -0.72}, "mean_basin_volumes_Å3": {"Ho": 12.7, "Bi": 20.1, "O": 13.2, "Br": 32.7}}, "structure": {"cell": {"a": 3.867, "c": 9.248}, "sites": [["Ho", "1a", 0, 0, 0], ["Bi", "2h", 0.5, 0.5, 0.2671], ["O", "4i", 0, 0.5, 0.1473], ["Br", "1b", 0, 0, 0.5]], "relaxed_in": "r²SCAN", "starting_structure": "a measured one from the Crystallography Open Database"}, "ground_state": {"method": "r²SCAN", "program": "our DFT code", "energy_above_hull_meV_per_atom": 0, "magnetic_order_without_4f_moments": "none"}, "notes_on_the_results": {"notes": ["The remaining notes are on the crystal's structure and ground state.", "The ground state's band edges weren't searched for again with spin–orbit coupling, so its gap with that may be too wide."]}, "run_times": {"this_property": ["Our DFT code, r²SCAN single point with Bader charges (8 atoms, 256 k-points): 10 s on 4 vCPUs (AMD EPYC)."]}}